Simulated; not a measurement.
{"formula": "Nb2MoIr", "space_group": "P4/mmm", "property": "Mössbauer parameters", "of": {"nucleus": "193Ir"}, "method": {"name": "r²SCAN", "program": "dft", "known_error": "These runs use's own PAW data, which differ from the ground state's."}, "notes": ["Spin–orbit coupling is left out, which can move the gradients at and beside Ir. In our tests it moved some heavy elements' by next to nothing, and Bi's in Bi₂Se₃ by over half."], "structure": {"cell": {"a": 3.233, "c": 6.288}, "sites": [["Nb", "2g", 0, 0, 0.246], ["Mo", "1c", 0.5, 0.5, 0], ["Ir", "1d", 0.5, 0.5, 0.5]], "relaxed_in": "r²SCAN", "starting_structure": "a calculated one from the Alexandria database"}, "values": {"sites": {"Ir": {"isomer_shift_mm_per_s": 1.45, "quadrupole_splitting_mm_per_s": -3.78, "Vzz_1e21_V_per_m2": -24.5, "asymmetry": 0, "Vzz_axis": "along c"}}}, "ground_state": {"method": "r²SCAN", "program": "dft", "energy_above_hull_meV_per_atom": 67, "magnetic_order": "none"}, "notes_on_the_results": {"notes": ["The parameters are for atoms at rest. Velocities are for the γ ray of 73 keV. The splitting has the sign of eQVzz, for the ground level's tabulated quadrupole moment Q of +751 mb (Stone, IAEA, INDC(NDS)-0833, 2021).", "By Löwdin's projections in the DFT code, Ir's d orbitals hold 7.93 electrons, and dxy + dx²−y² − (dxz + dyz)/2 − dz² is +0.04, with z along the axis of Vzz. These counts move charge from anions to cations, so they compare only between sites with like neighbours, and to about 0.03 electron. A positive imbalance makes Vzz more positive, but uneven p orbitals, which aren't counted, often outweigh it.", "The isomer shift is against Ir metal, from the density at the nucleus by a straight line that is fitted to the measured shifts of 7 sites. So few sites make the known error itself unsure, and five of them are complex ions, which we calculated in salts of our own choice.", "The remaining notes are on the crystal's structure and ground state.", "Another structure of this formula, one built by analogy with a form of Ta₂MoIr, in space group Fm-3m, lies 10 meV per atom below the crystal."]}, "run_times": {"this_property": ["r²SCAN single point with electric field gradients (4 atoms, 15,000 k-points): 1.9 min on 4 vCPUs (Intel Xeon).", "r²SCAN single point with electric field gradients on a coarser k-mesh as a check (4 atoms, 5,832 k-points): 31 s on 4 vCPUs (Intel Xeon).", "r²SCAN single point (4 atoms, 3,150 k-points): 22 s on 4 vCPUs (AMD EPYC).", "Together these used 11 vCPU-minutes."]}}